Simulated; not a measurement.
{"formula": "MnCuAs", "space_group": "P4/nmm", "property": "surface energy and work function", "of": {"face": "(1 0 0)", "termination": "MnCuAs, with MnCuAs at 1.90 Å beneath it as cut"}, "method": {"name": "r²SCAN on a slab", "program": "dft", "known_error": "In our r²SCAN tests on four faces of Fe and Ni, work functions were 0.25 to 1.0 eV too low, and Fe's mean surface energy matched measurement; other magnets' are untested."}, "notes": ["The slab was started in the crystal's magnetic order, and no other was tried at the face.", "The surface stress is rough: in our test on one face of a metal, it went from 0.8 to 1.9 N/m with the mesh and the thickness.", "The moments are sizes, for each element's outermost atoms, however deep those lie. Each is within a sphere whose radius is about 0.4 of its atom's shortest bond, so a change in that bond at the face changes the value by that alone.", "The cut breaks 16.8 Mn–As (2.73 Å), 8.4 Cu–As (2.51 Å), 8.4 Cu–Cu (2.69 Å) and 8.4 Mn–Cu (2.85 Å) bonds per nm², for the two new faces together.", "The slab is bare and stoichiometric. A learned potential (PET-OMat) chose its cut and starting positions, from which r²SCAN relaxed it. A reconstruction may have been missed, and no other thickness was tried.", "The remaining notes are on the crystal's structure and ground state.", "r²SCAN can give a metal moments that are too large, or that the real one lacks, and can choose the wrong order.", "r²SCAN's large moments on Mn made several metals' volumes over 5% too large in our tests."], "values": {"surface_energy_J_per_m2": 1.03, "work_function_eV": 4.18, "tensile_surface_stress_averaged_over_directions_N_per_m": 0.4, "outer_atoms_move_out_from_slab_middle_A": {"Mn": -0.29, "Cu": -0.2, "As": 0.15}, "moment_within_spheres_of_topmost_atoms_μB": {"Mn": 4.09}, "their_moment_within_spheres_in_the_crystal_μB": {"Mn": 3.97}}, "structure": {"origin_choice": 2, "cell": {"a": 3.803, "c": 6.266}, "sites": [["Mn", "2c", 0.25, 0.25, 0.3395], ["Cu", "2a", 0.75, 0.25, 0], ["As", "2c", 0.25, 0.25, 0.7375]], "relaxed_in": "r²SCAN", "starting_structure": "a calculated one from the Materials Project", "slab": {"atoms": 18, "thickness_A": 11.4, "surface_cell": {"a": 3.8, "b": 6.27, "gamma": 90.0}}}, "ground_state": {"method": "r²SCAN", "program": "dft", "energy_above_hull_meV_per_atom": 54, "magnetic_order": "antiferromagnetic"}, "notes_on_the_results": {"notes": ["Another cut of this face gives 0.95 J/m²."]}, "run_times": {"this_property": ["The learned potential PET-OMat, first guess at the structure, which DFT may not use (6 atoms): 14 s on 4 vCPUs (AMD EPYC).", "The learned potential PET-OMat, screening and relaxations of candidate slabs, 3 runs (at most 96 atoms): from 18 s (1 face) to 2.2 min (12 faces) on 16 vCPUs (Intel Xeon), summing to 3.1 min.", "r²SCAN relaxation in a fixed cell, 4 runs (spin-polarised, cell with vacuum): from 54 s (12 atoms, 100 k-points, 4 steps) to 21 min (36 atoms, 25 k-points, 6 steps) on 16 vCPUs, summing to 46 min.", "r²SCAN single point, 8 runs (spin-polarised): from 32 s (12 atoms, 225 k-points, cell with vacuum) to 17 min (36 atoms, 64 k-points, cell with vacuum) on 16 vCPUs (AMD EPYC), summing to 49 min.", "Together these used 26 vCPU-hours.", "These runs were for 4 cuts of its faces together."]}}